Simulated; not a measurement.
{"formula": "Pb2ZrTiO6", "space_group": "Cm", "property": "electronic permittivity and Born charges", "method": {"name": "HSE06 perturbation theory, with the ions held, on the structure from r²SCAN", "program": "dft", "known_error": "In our tests of HSE06 on 19 crystals without moments, the electronic permittivity was typically 2% from the measured one, and at worst 35% too low."}, "notes": ["The indices and the reflectance, at normal incidence, hold well below the gap and above the vibrations, and the polarisability is by Clausius and Mossotti's relation. A single permittivity is a mean over directions, and the single index and the reflectance follow from the mean electronic permittivity. The principal indices are listed lowest first, and the birefringence is their spread.", "Tensors have x along a and y in the plane of a and b, and a Born tensor is that of the atom at its site's listed position, with a row for each direction of the field. An element's sites are numbered in the structure's order.", "The structure's stability wasn't tested in HSE06.", "The values leave out spin–orbit coupling.", "The remaining notes are on the crystal's structure and ground state.", "In a wide-gap oxide of Ti, V, Nb, Ta, Mo or W, the gap in r²SCAN is typically 0 to 15% below the measured edge of absorption, by our tests.", "With spin–orbit coupling a gap in r²SCAN is usually too narrow, so it needn't be nearer the real one than the gap without."], "caution": "The crystal's structure or ground state is in some doubt; see the notes after the results.", "structure": {"cell": {"a": 5.962, "b": 5.804, "c": 7.983, "beta": 90.44}, "sites": [["Pb", "2a", 0, 0, 0], ["Pb", "2a", 0.001, 0, 0.5207], ["Zr", "2a", 0.4454, 0, 0.2727], ["Ti", "2a", 0.4693, 0, 0.7731], ["O", "2a", 0.3984, 0, 0.0136], ["O", "2a", 0.4001, 0, 0.5399], ["O", "4b", 0.1559, 0.2506, 0.7797], ["O", "4b", 0.1641, 0.2363, 0.2844]], "relaxed_in": "r²SCAN", "starting_structure": "a calculated one from the Materials Project"}, "values": {"electronic_permittivity": 5.4, "refractive_index": 2.32, "principal_refractive_indices": [2.251, 2.346, 2.37], "birefringence": 0.119, "reflectance_below_the_gap": 0.159, "electronic_polarisability_Å3_per_formula_unit": 19.6, "electronic_permittivity_tensor": [[5.08, 0, 0.08], [0, 5.62, 0], [0.08, 0, 5.49]], "born_charges_e": [{"site": "Pb1", "mean": 3.48, "tensor": [[3.29, 0, 0.19], [0, 3.53, 0], [0, 0, 3.61]]}, {"site": "Pb2", "mean": 3.47, "tensor": [[3.27, 0, -0.15], [0, 3.45, 0], [0.02, 0, 3.71]]}, {"site": "Zr", "mean": 5.86, "tensor": [[5.72, 0, 0.18], [0, 6.03, 0], [0.13, 0, 5.82]]}, {"site": "Ti", "mean": 5.26, "tensor": [[4.29, 0, 0.19], [0, 6.1, 0], [0.28, 0, 5.39]]}, {"site": "O1", "mean": -3.04, "tensor": [[-2.58, 0, 0.11], [0, -1.97, 0], [0.07, 0, -4.56]]}, {"site": "O2", "mean": -3.02, "tensor": [[-2.56, 0, -0.47], [0, -1.92, 0], [-0.43, 0, -4.58]]}, {"site": "O3", "mean": -2.91, "tensor": [[-2.54, 0.92, -0.02], [1.21, -4.04, 0.23], [-0.06, 0.25, -2.16]]}, {"site": "O4", "mean": -3.09, "tensor": [[-3.18, 1.19, -0.01], [1.16, -3.57, 0.19], [0.02, 0.18, -2.53]]}]}, "measured": ["Measured on PbZr0.5Ti0.5O3 (perovskite, P4mm): electronic permittivity 5.64 (film, spectroscopic ellipsometry).", "Measured on PbZr0.5Ti0.5O3 (alloy, P4mm): refractive index 2.54 (film, ellipsometry at 633 nm)."], "ground_state": {"method": "r²SCAN", "program": "dft", "energy_above_hull_meV_per_atom": 29, "magnetic_order": "none"}, "notes_on_the_results": {"notes": ["The remaining notes are on the crystal's structure and ground state.", "The crystal's relaxation began in space group P1 with 10 atoms in the primitive cell, and ended within 0.03 Å of the higher symmetry of space group Cm.", "Another structure of this formula, one from the Materials Project in space group P4mm, lies 8 meV per atom below the crystal."]}, "run_times": {"this_property": ["HSE06 single point (10 atoms, 16 k-points): 10 s on 16 vCPUs (AMD EPYC).", "HSE06 DFPT permittivity and Born charges with their ground state, 2 runs (10 atoms): 2.7 min (16 k-points) and 5.2 min (64 k-points) on 16 vCPUs (AMD EPYC).", "Together these used 2.2 vCPU-hours."]}}